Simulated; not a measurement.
{"formula": "MgNi2IrO6", "space_group": "R3", "property": "magnetic ordering temperature, exchange couplings and magnons", "method": {"name": "r²SCAN linear response, with a classical Monte Carlo", "program": "The DFT code and UppASD 6.0.2"}, "notes": ["The spins are turned slightly, with all the electrons free to relax, and the energy is mapped on E = −Σ J e·e over pairs of unit vectors, so a positive J favours parallel spins.", "In a ferrimagnet the Curie–Weiss temperature describes only the susceptibility far above the transition, and says little about the transition itself.", "The magnons are from linear spin-wave theory without anisotropy.", "The response leaves out the U with which the crystal was relaxed.", "The Curie–Weiss temperature is much rougher than an ordering temperature, and can have the wrong sign where couplings compete.", "A coupling's neighbours are the number of such pairs that an atom of its first site has, on average.", "An element's sites are numbered as they come in the structure.", "The values leave out spin–orbit coupling.", "The remaining notes are on the crystal's structure and ground state.", "The ground state's two gaps alone don't show whether spin–orbit coupling has inverted the bands.", "With spin–orbit coupling a gap in r²SCAN+U is usually too narrow, unless the bands are inverted, so it needn't be nearer the real one than the gap without.", "The magnetic orders were compared without spin–orbit coupling, which is strong on Ir, and can change which is lowest.", "r²SCAN+U can choose the wrong magnetic order, or give one to a crystal that really has none."], "caution": "The crystal's structure or ground state is in some doubt; see the notes after the results.", "structure": {"cell": {"a": 5.07, "c": 13.724}, "sites": [["Mg", "3a", 0, 0, 0], ["Ni", "3a", 0, 0, 0.2034], ["Ni", "3a", 0, 0, 0.7083], ["Ir", "3a", 0, 0, 0.5094], ["O", "9b", 0.0074, 0.3596, 0.7725], ["O", "9b", 0.0379, 0.6679, 0.2681]], "relaxed_in": "r²SCAN+U (U = 2.4 eV on Ni)", "starting_structure": "a calculated one from the Alexandria database"}, "values": {"curie_temperature_K": 296, "mean_field_temperature_K": 445, "curie_weiss_temperature_K": -552, "model_keeps_the_order": true, "magnon_bandwidth_meV": 161, "spin_wave_stiffness_meV_Å2": 1040, "exchange_stiffness_pJ_per_m": 4.1, "mean_spins_with_what_they_induce_μB": {"Ni1": 1.66, "Ni2": 1.46, "Ir": 2.12}, "chief_couplings": [{"pair": "Ni2–Ir", "distance_Å": 2.73, "neighbours": 1, "spins": "opposed", "J_meV": -23.7}, {"pair": "Ni2–Ir", "distance_Å": 3.46, "neighbours": 3, "spins": "opposed", "J_meV": -27.4}, {"pair": "Ni2–Ir", "distance_Å": 5.76, "neighbours": 3, "spins": "opposed", "J_meV": -1.6}, {"pair": "Ni2–Ir", "distance_Å": 5.76, "neighbours": 3, "spins": "opposed", "J_meV": -0.6}, {"pair": "Ni1–Ir", "distance_Å": 2.95, "neighbours": 3, "spins": "opposed", "J_meV": -20.8}, {"pair": "Ni1–Ir", "distance_Å": 4.2, "neighbours": 1, "spins": "opposed", "J_meV": 0.6}, {"pair": "Ni1–Ni2", "distance_Å": 3.67, "neighbours": 3, "spins": "parallel", "J_meV": 0.5}, {"pair": "Ni1–Ni2", "distance_Å": 3.76, "neighbours": 3, "spins": "parallel", "J_meV": -0.6}, {"pair": "Ni2–Ni2", "distance_Å": 5.07, "neighbours": 6, "spins": "parallel", "J_meV": -1.1}, {"pair": "Ir–Ir", "distance_Å": 5.07, "neighbours": 6, "spins": "parallel", "J_meV": -4.7}]}, "ground_state": {"method": "r²SCAN+U", "program": "dft", "energy_above_hull_meV_per_atom": 37, "magnetic_order": "ferrimagnetic"}, "notes_on_the_results": {"notes": ["In this calculation it is an insulator, with a gap of 0.18 eV. That is judged on a k-mesh, between whose points so narrow a gap may close. The moment on O1 (0.15 μB) counts as induced, and not as a spin. Induced moments are by Hirshfeld's partitioning.", "All of one atom's couplings add up to: Ni1 +61.7, Ni2 +111, Ir +149 meV. In such a sum each counts as positive where it favours this order. The model fades them out between 7 and 14 Å, and each sum is of the faded ones, though the chief couplings are given whole. In the model, parallel spins lie 120 meV per spin above this order, with the structure held.", "In the model this order is stable against every small turn, so no spiral, canting or other order lies lower.", "The response is on a k-mesh of 343 points, with a smearing of 0.05 eV. The DFT code warned that this smearing is too wide for a gap on that mesh, so the couplings may be far from those at 0 K.", "Moments on 4d and 5d elements, here Ir, often shrink when they're turned far, which this model leaves out.", "With the same couplings, quantum spins that all had one S would have mean-field and Curie–Weiss temperatures (S + 1)/S times as large as these classical ones. But the model's moments differ in size, and if the real spins do too, no such factor holds.", "For Cr, Mn, Fe and Ni, r²SCAN's couplings are usually too strong (judging by Alaei et al., arXiv:2504.15764). Classical spins order too low, which partly hides that in the temperature.", "The remaining notes are on the crystal's structure and ground state.", "The crystal has moments on Ir, which has no U, and in our tests on such compounds the gap in r²SCAN+U was typically a third of HSE06's."]}, "run_times": {"this_property": ["r²SCAN single point (10 atoms, 162 k-points, spin-polarised, light settings): 31 s on 4 vCPUs (AMD EPYC).", "r²SCAN single point with exchange couplings (10 atoms, 7×7×7 k-mesh, spin-polarised): 1.7 min on 16 vCPUs (Intel Xeon).", "UppASD, classical Heisenberg Monte Carlo temperature scan with the model's ground state and spin waves (3 spins and 525 couplings per cell, supercells of some thousands of spins): 4.0 min on 2 vCPUs (AMD EPYC).", "Together these used 37 vCPU-minutes."]}}